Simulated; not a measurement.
{"formula": "Ta2Ru3Ge2", "space_group": "R3m", "property": "refractive index and optical absorption", "method": {"name": "r²SCAN by independent particles, moved to HSE06's gap, without excitons, local fields, phonons or spin–orbit coupling", "program": "dft", "known_error": "In our tests on 54 crystals with direct gaps over 1.2 eV, it missed the refractive index measured below the gap by 3% on average, while Abbe numbers were about a quarter too high, and absorption near the edge was often only half the measured."}, "notes": ["The onsets share the error of HSE06's gap. In our tests on 13 compounds of Ru, Rh or Os without moments, to which it gave under 2.3 eV, HSE06's gap was always wider than the measured one, by 0.35 eV on average.", "The remaining notes are on the crystal's structure and ground state.", "In an intermetallic compound, boride, carbide or silicide of a transition metal, the gap in r²SCAN can be too wide as well as too narrow."], "caution": "Some of these results are doubtful; see the notes after them.", "structure": {"cell": {"a": 4.285, "c": 20.887}, "sites": [["Ta", "3a", 0, 0, 0], ["Ta", "3a", 0, 0, 0.4908], ["Ru", "3a", 0, 0, 0.1226], ["Ru", "3a", 0, 0, 0.619], ["Ru", "3a", 0, 0, 0.8719], ["Ge", "3a", 0, 0, 0.2535], ["Ge", "3a", 0, 0, 0.7413]], "relaxed_in": "r²SCAN", "starting_structure": "a calculated one from the Open Quantum Materials Database"}, "values": {"refractive_index_at_long_wavelengths": 4.62, "electronic_permittivity": 21.3, "refractive_index_at_589_nm": 6.46, "refractive_index_at_589_nm_by_polarisation": {"across c": 6.57, "along c": 6.23}, "birefringence_at_long_wavelengths": 0.098, "birefringence_at_589_nm": 0.347, "abbe_number": null, "onset_of_direct_absorption_at_1_per_μm_eV": 1.8, "onset_above_band_gap_eV": 0.9, "onset_of_direct_absorption_at_10_per_μm_eV": 1.95, "direct_absorption_at_589_nm_per_μm": 18, "efficiency_of_an_ideal_solar_cell_0.5_μm_thick_by_direct_absorption_percent": 10.7}, "ground_state": {"method": "r²SCAN", "program": "dft", "energy_above_hull_meV_per_atom": 0, "magnetic_order": "none"}, "notes_on_the_results": {"notes": ["Every transition is moved up by 0.48 eV, which makes the least direct gap 1.78 eV, as in HSE06. The band gap in HSE06 is 0.90 eV, and without phonons nothing is absorbed between the two.", "The transition across r²SCAN's least direct gap, at Γ, is weak: its Kane energy 2|p|²/m is 0.92 eV, as a mean over polarisations (0.88 across c and 1.0 along c). Several states lie at each end, and the Kane energy is summed over those at one end. The first transition at that point whose mean Kane energy is 1 eV or more lies 1.18 eV higher.", "The polarisations' onsets lie close together: their spread, from where one reaches 1 per μm to where all do, is 0.01 eV.", "Up to 9 eV, the mean ε₂, smoothed by 0.1 eV, has peaks of 29 at 2.4 eV and 31 at 3.2 eV.", "Light of 589 nm lies above the direct gap, so the index there is the real part of a complex one, which we haven't tested and which can change fast with the wavelength. The mean index doesn't rise from 656 nm to 486, where it is 6.09 and 5.09, so it has no Abbe number.", "Sunlight (AM1.5G) offers 52.1 mA/cm² above the band gap of 0.90 eV, of which a film 500 nm thick on a mirror, with no reflection at its front, absorbs 19.7 by direct transitions. With only the radiative loss of a perfect absorber with that gap, a film's efficiency would be 10.7%. With so indirect a gap a real film also absorbs with a phonon's help, as silicon does, and could be far more efficient.", "Spin–orbit coupling, which is left out, narrows the least direct gap by 0.09 eV, and may move the onsets by as much."]}, "run_times": {"this_property": ["HSE06 single point with band energies (7 atoms, 196 k-points, bands at 7 k-points): 49 s on 16 vCPUs (AMD EPYC).", "r²SCAN single point with independent-particle optics (7 atoms, 256 k-points, 100 bands, k·p interpolation between the k-points): 66 s on 4 vCPUs (AMD EPYC).", "r²SCAN single point with independent-particle optics (7 atoms, 256 k-points, 1 k-point for the optics, 35 empty bands): 27 s on 4 vCPUs (AMD EPYC).", "Together these used 19 vCPU-minutes."]}}